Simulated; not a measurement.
{"formula": "CsBeInI4", "space_group": "P2_1/m", "property": "relaxed structure and formation energy", "method": {"name": "r²SCAN+rVV10", "program": "our DFT code"}, "notes": ["A learned potential took the relaxation's first steps, and DFT finished it. No distortion of lower symmetry was looked for, except any that an order of spins or orbitals brings, so the crystal may be unstable against one.", "The values with spin–orbit coupling rest on a further run, with no atom moved. All the others leave it out. In our tests on six compounds, our DFT code and VASP differed by 0.01 eV per atom on average in the coupling's effect on the formation energy.", "The hull is built from a list of measured and predicted phases of these elements, in the same method. Most of those were relaxed by a learned potential and then loosely by DFT, which in a few left the potential's cell as it was.", "A label such as I1 counts that element's sites, in the structure's order.", "The formation energy is relative to bcc Cs, hcp Be, fcc In and solid I₂.", "Our list of phases has no other structure of this formula, so none was compared.", "The gap of a halide in r²SCAN+rVV10 is typically 25 to 35% too narrow, by our tests.", "With spin–orbit coupling a gap in r²SCAN+rVV10 is usually too narrow, so it needn't be nearer the real one than the gap without."], "structure": {"cell": {"a": 7.003, "b": 7.842, "c": 10.342, "beta": 105.99}, "sites": [["Cs", "2e", 0.2334, 0.25, 0.4035], ["Be", "2e", 0.1233, 0.25, 0.7892], ["In", "2e", 0.6638, 0.25, 0.9682], ["I", "2e", 0.166, 0.25, 0.0308], ["I", "2e", 0.7772, 0.25, 0.6639], ["I", "4f", 0.2804, -0.0027, 0.7336]], "relaxed_in": "r²SCAN+rVV10", "before_relaxation": {"source": "a calculated one from the Alexandria database", "space_group": "P2_1/m", "cell": {"a": 7.376, "b": 8.108, "c": 10.713, "beta": 109.26}, "sites": [["Cs", "2e", 0.2164, 0.25, 0.4078], ["Be", "2e", 0.1153, 0.25, 0.7964], ["In", "2e", 0.6685, 0.25, 0.9624], ["I", "2e", 0.1663, 0.25, 0.0321], ["I", "2e", 0.7737, 0.25, 0.669], ["I", "4f", 0.2666, 0.0067, 0.7427]]}}, "values": {"formation_energy_eV_per_atom": -0.964, "energy_above_hull_meV_per_atom": 4, "cohesive_energy_eV_per_atom": 2.84, "band_gap_eV": 2.82, "gap_is_direct": false, "least_direct_gap_eV": 2.89, "density_g_per_cm3": 4.65, "volume_Å3_per_atom": 39.0, "magnetic_order": "none", "formation_energy_with_spin_orbit_eV_per_atom": -0.946, "band_gap_with_spin_orbit_eV": 2.72, "least_direct_gap_with_spin_orbit_eV": 2.8, "dimensions_of_bonding": 3, "is_polar": false, "nearest_neighbours_Å": {"Be–I": 2.41, "In–I": 3.4, "Cs–I": 3.75}, "neighbours": {"Cs": "10 I at 3.75 to 4.47 Å and 1 Be at 4.27 Å [1 more I at 4.71 Å]", "Be": "4 I (3 at 2.41 and 1 at 2.43 Å) [BeI₄ tetrahedron]", "In": "7 I at 3.40 to 3.72 Å and 1 Be at 3.73 Å [2 more I at 4.10 Å]", "I1": "1 Be at 2.43 Å, 2 In at 3.40 and 3.72 Å and 1 Cs at 3.75 Å", "I2": "1 Be at 2.41 Å, 1 In at 3.45 Å and 3 Cs (2 at 3.98 and 1 at 4.01 Å)", "I3": "1 Be at 2.41 Å, 2 In at 3.57 and 3.67 Å and 3 Cs (1 at 3.88, 1 at 3.99 and 1 at 4.47 Å)"}, "lowest_mixture_of_other_formulas": [{"formula": "CsBeI3", "space_group": "C2/m", "share_of_atoms": 0.714, "formation_energy_eV_per_atom": -1.146, "structure_is_by_analogy": true}, {"formula": "InI", "space_group": "Cmcm", "share_of_atoms": 0.286, "formation_energy_eV_per_atom": -0.522, "structure_is_from": "the Materials Project"}], "energy_above_that_mixture_meV_per_atom": 4}, "notes_on_the_results": {"notes": ["Through its 4 I, Be shares a face with 1 In, an edge with 1 In, and corners with 2 In. Through its 7 I, In shares a face with 1 Be, edges with 1 Be and 2 In, and corners with 2 Be and 2 In. That count leaves out Cs.", "No moments survive from a start with parallel spins.", "The band gap is indirect, from the zone-boundary point k = (0.5, 0, −0.5) to a point near k = (0.5, 0.33, −0.5). At their nearest, the two edges' k-points lie 0.27 Å⁻¹ apart. The least direct gap lies at a point near k = (0.5, 0.29, −0.5). Here k is in the reciprocal axes of the conventional cell."], "on_the_method": {"known_error": "On compounds with a large volume per atom in our tests, it missed measured formation enthalpies by 0.06 eV per atom and volumes by 1.7% on average. Its competing phases and elements may have used any of our builds. Put on one zero, their energies agreed within 0.13 meV per atom in nine of ten, but about one magnetic run in fifty ended in another state."}}, "run_times": {"relaxation_and_ground_state": ["The learned potential PET-MAD, first guess at the structure, which DFT may not use (14 atoms): 10 s on 4 vCPUs (AMD EPYC).", "Our DFT code, r²SCAN+rVV10 single point (14 atoms, 24 k-points, spin-polarised): 13 s on 16 vCPUs (Intel Xeon).", "Our DFT code, r²SCAN+rVV10 single point (14 atoms, 12 k-points): 12 s on 4 vCPUs (Intel Xeon).", "Our DFT code, r²SCAN+rVV10 relaxation, 2 runs (14 atoms): 11 s (72 k-points, 2 steps) and 17 s (24 k-points, 9 steps) on 16 vCPUs (Intel Xeon).", "Our DFT code, r²SCAN+rVV10 single point with band energies, 2 runs (14 atoms, 24 k-points): 9 s (bands at 32 k-points) and 21 s (bands at 52 k-points) on 16 vCPUs (Intel Xeon).", "Our DFT code, r²SCAN+rVV10+SOC single point with band energies, 2 runs (14 atoms, 12 k-points): 29 s (with a search for the band edges over many further k-points) and 40 s (bands at 15 k-points) on 16 vCPUs (Intel Xeon).", "Together these used 39 vCPU-minutes."]}}